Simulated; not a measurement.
{"formula": "Sc6AsP3S2", "space_group": "C2/m", "property": "relaxed structure and formation energy", "method": {"name": "r²SCAN", "program": "dft", "known_error": "On compounds other than oxides and halides in our tests, it missed measured formation enthalpies by 0.06 eV per atom and volumes by 1.6% on average. Its competing phases and elements may have used any of our builds. Put on one zero, their energies agreed within 0.13 meV per atom in nine of ten, but about one magnetic run in fifty ended in another state."}, "notes": ["A learned potential took the relaxation's first steps, and DFT finished it. No distortion of lower symmetry was looked for, except any that an order of spins or orbitals brings, so the crystal may be unstable against one.", "The hull is built from a list of measured and predicted phases of these elements, in the same method. Most of those were relaxed by a learned potential and then loosely by DFT, which in a few left the potential's cell as it was.", "In our tests the cohesive energies of 22 transition metals missed by 0.4 eV per atom on average, and a compound carries its elements' errors in proportion.", "The states at the Fermi level are averaged over about 0.1 eV.", "A label such as Sc1 counts that element's sites, in the structure's order.", "The formation energy is relative to hcp Sc (ferromagnetic in r²SCAN, unlike the real metal; the moments lower that metal by about 40 meV per Sc atom), black As (not its usual form), black P (measured enthalpies usually start from red P or else from white P, which lies higher) and orthorhombic S₈.", "Our list of phases has no other structure of this formula, so none was compared."], "structure": {"cell": {"a": 16.389, "b": 3.752, "c": 7.523, "beta": 103.48}, "sites": [["Sc", "4i", 0.1646, 0, 0.5891], ["Sc", "4i", 0.169, 0, 0.0787], ["Sc", "4i", 0.4987, 0, 0.2549], ["As", "2a", 0, 0, 0], ["P", "2c", 0, 0, 0.5], ["P", "4i", 0.3329, 0, 0.1675], ["S", "4i", 0.3318, 0, 0.6638]], "relaxed_in": "r²SCAN", "before_relaxation": {"source": "a calculated one from the Alexandria database", "space_group": "C2/m", "cell": {"a": 16.393, "b": 3.758, "c": 7.525, "beta": 103.46}, "sites": [["Sc", "4i", 0.1646, 0, 0.5886], ["Sc", "4i", 0.1693, 0, 0.0792], ["Sc", "4i", 0.4989, 0, 0.2558], ["As", "2a", 0, 0, 0], ["P", "2c", 0, 0, 0.5], ["P", "4i", 0.3332, 0, 0.1675], ["S", "4i", 0.3318, 0, 0.6639]]}}, "values": {"formation_energy_eV_per_atom": -1.869, "energy_above_hull_meV_per_atom": 5, "cohesive_energy_eV_per_atom": 5.46, "band_gap_eV": 0.0, "states_at_fermi_level_per_eV_per_atom": 0.28, "unenhanced_sommerfeld_coefficient_mJ_per_K2_per_mol_of_atoms": 0.66, "density_g_per_cm3": 3.7, "volume_Å3_per_atom": 18.74, "magnetic_order": "none", "dimensions_of_bonding": 3, "is_polar": false, "nearest_neighbours_Å": {"Sc–P": 2.61, "Sc–S": 2.67, "Sc–As": 2.69}, "neighbours": {"Sc1": "3 P (2 at 2.61 and 1 at 2.62 Å), 3 S (1 at 2.67 and 2 at 2.68 Å) and 12 Sc at 3.67 to 3.86 Å [ScP₃S₃ octahedron]", "Sc2": "3 P (1 at 2.61 and 2 at 2.63 Å), 1 As at 2.69 Å, 2 S at 2.70 Å and 12 Sc at 3.67 to 3.86 Å [ScP₃AsS₂ octahedron]", "Sc3": "3 P (2 at 2.63 and 1 at 2.64 Å), 2 As at 2.69 Å, 1 S at 2.70 Å and 12 Sc at 3.68 to 3.85 Å [ScP₃As₂S octahedron]", "As": "6 Sc at 2.69 Å", "P1 and P2": "6 Sc at 2.61 to 2.64 Å", "S": "6 Sc (1 at 2.67, 2 at 2.68 and 3 at 2.70 Å)"}, "lowest_mixture_of_other_formulas": [{"formula": "Sc3P2S", "space_group": "Immm", "share_of_atoms": 0.625, "formation_energy_eV_per_atom": -1.899, "structure_is_from": "OQMD"}, {"formula": "Sc5As4S", "space_group": "I4/m", "share_of_atoms": 0.208, "formation_energy_eV_per_atom": -1.726, "structure_is_by_analogy": true}, {"formula": "Sc2PS", "space_group": "R-3m", "share_of_atoms": 0.167, "formation_energy_eV_per_atom": -1.966, "structure_is_by_analogy": true}], "energy_above_that_mixture_meV_per_atom": 5}, "notes_on_the_results": {"notes": ["Through its 3 P and 3 S, Sc1 shares edges with 12 Sc, and corners with 6 Sc (Sc–P/S–Sc 179 to 180°). Through its 1 As, 3 P and 2 S, Sc2 shares edges with 12 Sc, and corners with 6 Sc (Sc–P/S/As–Sc 179 to 180°). Through its 2 As, 3 P and 1 S, Sc3 shares edges with 12 Sc, and corners with 6 Sc (Sc–P/S/As–Sc 179 to 180°).", "No lower state came from starting with parallel spins."]}, "run_times": {"relaxation_and_ground_state": ["The learned potential PET-MAD, first guess at the structure, which DFT may not use (12 atoms): 19 s on 4 vCPUs (Intel Xeon).", "r²SCAN single point, 2 runs (12 atoms): 13 s (36 k-points, spin-polarised) and 16 s (160 k-points, light settings) on 4 vCPUs (AMD EPYC).", "r²SCAN single point, 3 runs (12 atoms): from 7 s (160 k-points, spin-polarised, light settings) to 14 s (450 k-points) on 16 vCPUs (AMD EPYC), summing to 30 s.", "r²SCAN relaxation (12 atoms, 200 k-points, 5 steps): 9 s on 16 vCPUs (AMD EPYC).", "r²SCAN single point with band energies (12 atoms, 240 k-points, bands at 282 k-points): 17 s on 16 vCPUs (AMD EPYC).", "Together these used 18 vCPU-minutes."]}}